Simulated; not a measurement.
{"formula": "Ta5Ni4P4", "space_group": "I4/m", "property": "phonon spectrum", "method": {"name": "harmonic phonons by finite displacements in r²SCAN", "program": "The DFT code for the forces and phonopy 4.13 for the interpolation, with our own scripts for the force constants and sums", "known_error": "In our tests on crystals that r²SCAN makes metals without moments, the entropy at 298 K was typically 2% from the measured one and at worst 13% too low (13 crystals), the highest optical frequency at Γ, without any longitudinal shift, typically 4% and at worst 14% (14), and the zone's boundary wasn't tested."}, "notes": ["The force constants are from frozen waves at 4 distinct wavevectors, on a superlattice that is at least 7 Å across.", "The electrons are smeared by 0.15 eV, which weakens any anomaly that comes from the Fermi surface.", "On a superlattice under 10 Å across the displacements may be off by 5% or more, since it has few of the long waves on which they rest.", "The sums over the modes are given whether or not the crystal survives to each temperature, and leave out anharmonicity, thermal expansion and the electrons' part.", "The k-points can move a metal's low modes far: in our tests a denser mesh raised one by half in one metal, and made a large imaginary one real in another.", "An instability that the Fermi surface causes between the calculated wavevectors could be missed, as could a weak one to a uniform strain.", "The Debye temperature is that of a Debye spectrum with the same mean frequency, and can lie far from the usual one, which rests on the sound waves.", "The dispersion's lines are in the reciprocal axes of the conventional cell, and run from Γ up to the wave that doubles the primitive cell. A point with * is interpolated, which is least sure for the lowest branches, and can make a real mode imaginary. On a superlattice under 10 Å across, a low mode with * can be off by half or more, as one was in our test of HfVGe.", "Wavevectors q are in the reciprocal axes of the conventional cell. After ≡ comes the shortest equivalent one.", "The values leave out spin–orbit coupling."], "structure": {"cell": {"a": 9.891, "c": 3.502}, "sites": [["Ta", "2a", 0, 0, 0], ["Ta", "8h", 0.3052, 0.3685, 0], ["Ni", "8h", 0.1107, 0.5866, 0], ["P", "8h", 0.0549, 0.2596, 0]], "relaxed_in": "r²SCAN", "starting_structure": "a calculated one from the Materials Project"}, "values": {"has_imaginary_modes": false, "highest_frequency_cm-1": 448, "optical_frequencies_at_gamma_cm-1": [110, 116, 121, 122, 122, 123, 127, 127, 135, 154, 168, 170, 170, 172, 180, 183, 183, 188, 188, 208, 212, 212, 214, 219, 350, 357, 368, 368, 395, 395, 395, 397, 413, 414, 414, 419], "frequencies_at_zone_boundary_cm-1": {"q = (1/2, 1/2, 0)": [60, 68, 81, 85, 109, 116, 122, 123, 125, 129, 140, 141, 144, 157, 166, 169, 175, 176, 181, 183, 184, 191, 205, 210, 216, 217, 221, 356, 360, 363, 365, 389, 394, 400, 403, 411, 411, 416, 420], "q = (0, 0, 1) ≡ (1, 0, 0)": [86, 92, 95, 96, 96, 99, 99, 125, 136, 136, 140, 143, 148, 148, 169, 169, 174, 177, 183, 183, 190, 190, 209, 210, 210, 210, 221, 360, 360, 360, 362, 393, 397, 397, 401, 408, 414, 414, 419], "q = (1/2, 0, 1/2)": [109, 109, 114, 114, 118, 123, 127, 131, 137, 141, 146, 148, 153, 156, 168, 174, 174, 178, 180, 186, 192, 196, 199, 213, 221, 226, 227, 349, 353, 354, 356, 392, 394, 394, 396, 445, 445, 445, 448]}, "dispersion_cm-1": {"(ζ, 0, 0)": {"ζ = 0": [0, 0, 0, 110, 116, 121, 121, 121, 123, 127, 127, 135, 154, 168, 170, 170, 172, 180, 183, 183, 188, 188, 208, 212, 212, 214, 219, 350, 357, 368, 368, 395, 395, 395, 397, 413, 414, 414, 419], "ζ = 1/2*": [52, 55, 84, 102, 106, 109, 112, 119, 129, 133, 136, 143, 148, 157, 169, 172, 175, 177, 180, 186, 186, 187, 207, 210, 212, 217, 220, 354, 360, 364, 365, 391, 395, 399, 401, 410, 414, 414, 419], "ζ = 1": [86, 92, 95, 96, 96, 99, 99, 125, 136, 136, 140, 143, 148, 148, 169, 169, 174, 177, 183, 183, 190, 190, 209, 210, 210, 210, 221, 360, 360, 360, 362, 393, 397, 397, 401, 408, 414, 414, 419]}, "(ζ, ζ, 0)": {"ζ = 0": [0, 0, 0, 110, 116, 121, 121, 121, 123, 127, 127, 135, 154, 168, 170, 170, 172, 180, 183, 183, 188, 188, 208, 212, 212, 214, 219, 350, 357, 368, 368, 395, 395, 395, 397, 413, 414, 414, 419], "ζ = 1/4*": [35, 40, 65, 100, 106, 118, 119, 122, 127, 127, 136, 140, 150, 162, 170, 170, 174, 178, 182, 185, 186, 188, 208, 209, 214, 217, 220, 352, 359, 365, 367, 391, 394, 399, 400, 411, 413, 415, 419], "ζ = 1/2": [60, 68, 81, 85, 109, 116, 122, 123, 125, 129, 140, 141, 144, 157, 166, 169, 175, 176, 181, 183, 184, 191, 205, 210, 216, 217, 221, 356, 360, 363, 365, 389, 394, 400, 403, 411, 411, 416, 420]}, "(0, 0, ζ)": {"ζ = 0": [0, 0, 0, 110, 116, 121, 121, 121, 123, 127, 127, 135, 154, 168, 170, 170, 172, 180, 183, 183, 188, 188, 208, 212, 212, 214, 219, 350, 357, 368, 368, 395, 395, 395, 397, 413, 414, 414, 419], "ζ = 1/2*": [109, 110, 112, 113, 113, 126, 126, 131, 139, 140, 146, 146, 156, 156, 167, 169, 174, 174, 186, 186, 189, 193, 200, 214, 222, 226, 226, 350, 354, 354, 354, 393, 394, 395, 395, 444, 445, 445, 448], "ζ = 1": [86, 92, 95, 96, 96, 99, 99, 125, 136, 136, 140, 143, 148, 148, 169, 169, 174, 177, 183, 183, 190, 190, 209, 210, 210, 210, 221, 360, 360, 360, 362, 393, 397, 397, 401, 408, 414, 414, 419]}}, "density_of_states": {"bin_width_cm-1": 25, "percent_of_modes": [0, 0, 1, 4, 13, 13, 12, 13, 10, 2, 0, 0, 0, 1, 9, 10, 4, 6]}, "mean_frequency_cm-1": 230, "mean_frequency_by_element_cm-1": {"Ta": 141, "Ni": 205, "P": 366}, "debye_temperature_of_the_mean_frequency_K": 441, "widest_gap_cm-1": 114, "branch_groups": [{"branches": 27, "range_cm-1": [0, 234], "kinetic_energy_percent": {"Ta": 54, "Ni": 40}}, {"branches": 4, "range_cm-1": [348, 368], "kinetic_energy_percent": {"P": 89}}, {"branches": 8, "range_cm-1": [389, 448], "kinetic_energy_percent": {"P": 87, "Ni": 11}}], "zero_point_energy_meV_per_atom": 42.7, "vibrational_free_energy_meV_per_atom": {"50 K": 42, "100 K": 40, "200 K": 26, "298 K": 3, "600 K": -110, "1000 K": -318}, "vibrational_entropy_J_per_K_mol_atoms": {"50 K": 1.7, "100 K": 7.5, "200 K": 18.7, "298 K": 27.1, "600 K": 43.4, "1000 K": 55.9}, "isochoric_heat_capacity_J_per_K_mol_atoms": {"50 K": 4.6, "100 K": 12.3, "200 K": 19.6, "298 K": 22.1, "600 K": 24.2, "1000 K": 24.7}, "isochoric_specific_heat_at_298_K_J_per_g_K": 0.228, "mean_on_site_force_constant_N_per_m": {"Ta": 237, "Ni": 162, "P": 256}, "rms_displacement_along_one_axis_at_298_K_Å": {"Ta": 0.054, "Ni": 0.066, "P": 0.058}, "rms_displacement_along_one_axis_at_0_K_Å": {"Ta": 0.027, "Ni": 0.04, "P": 0.041}, "rms_displacement_by_axis_at_298_K_Å": {"Ta": {"c": 0.057, "perpendicular to c": 0.052}, "Ni": {"c": 0.062, "perpendicular to c": 0.068}, "P": {"c": 0.055, "perpendicular to c": 0.06}}}, "ground_state": {"method": "r²SCAN", "program": "dft", "energy_above_hull_meV_per_atom": 0, "magnetic_order": "none"}, "notes_on_the_results": {"notes": ["The zone's boundary is listed only where a wave doubles the cell. The softest mode there has 84% of its kinetic energy on Ta, and moves the atoms mostly perpendicular to c. Ta moves furthest."]}, "run_times": {"this_property": ["r²SCAN single point, 57 runs: from 12 s (13 atoms, 256 k-points) to 1.9 min (26 atoms, 128 k-points) on 16 vCPUs, summing to 41 min.", "phonopy, phonon spectrum and thermal properties from given force constants (13 atoms): 2 s on 4 vCPUs (AMD EPYC).", "phonopy, phonon density of states from given force constants (13 atoms): 2 s on 4 vCPUs (AMD EPYC).", "phonopy, phonon dispersion from given force constants (13 atoms): 2 s on 4 vCPUs (AMD EPYC).", "Together these used 11 vCPU-hours."]}}